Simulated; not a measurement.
{"formula": "K3Cu2NiF9", "space_group": "P-3m1", "property": "lattice thermal conductivity", "of": {"temperature_K": 300}, "method": {"name": "harmonic phonons by finite displacements in r²SCAN+U", "program": "Our DFT code for the forces and phonopy 4.13 for the interpolation, with our own scripts for the force constants and sums", "known_error": "In our tests of r²SCAN, 11 of 136 crystals with a measured structure had an imaginary mode, and in 7 crystals whose lowest mode was at 20i to 73i cm⁻¹, VASP's lay within 9 cm⁻¹ of it."}, "notes": ["The electrons are smeared by 0.15 eV, which weakens any anomaly that comes from the Fermi surface.", "r²SCAN can invent an imaginary mode in a magnetic metal: in our test it gave a stable ferromagnet (hcp Co) a large one, in two programs.", "The k-points can move a metal's low modes far: in our tests a denser mesh raised one by half in one metal, and made a large imaginary one real in another.", "The remaining notes are on the crystal's structure and ground state.", "r²SCAN+U can choose the wrong magnetic order, or give one to a crystal that really has none."], "caution": "Some of these results are doubtful; see the notes after them.", "values": {"conductivity_W_per_m_K": null}, "structure": {"cell": {"a": 5.669, "c": 6.94}, "sites": [["K", "1a", 0, 0, 0], ["K", "2d", "1/3", "2/3", 0.3351], ["Cu", "2d", "1/3", "2/3", 0.8351], ["Ni", "1b", 0, 0, 0.5], ["F", "3e", 0.5, 0, 0], ["F", "6i", 0.1659, 0.8341, 0.6666]], "relaxed_in": "r²SCAN+U (U = 2.4 eV on Ni)", "starting_structure": "a calculated one from the Alexandria database"}, "ground_state": {"method": "r²SCAN+U", "program": "our DFT code", "energy_above_hull_meV_per_atom": 20, "magnetic_order": "ferrimagnetic"}, "notes_on_the_results": {"notes": ["No conductivity was calculated, since the Boltzmann equation needs every phonon to be real.", "The imaginary modes weren't calculated again with more k-points, although too few can make one where the bands are steep.", "There are imaginary modes at 4 of the 4 wavevectors that were calculated. The lowest calculated mode is 283i cm⁻¹ at M. It has 99% of its kinetic energy on F. F moves furthest. So the crystal, as calculated, would distort at 0 K.", "The remaining notes are on the crystal's structure and ground state.", "The Cu ions lie on a symmetry axis and, by a rough count from the net moment, may have their d level partly filled, and no run started from a Jahn–Teller distortion that alternates from ion to ion. So r²SCAN+U could have missed a gap that needs such a distortion, or an order of the orbitals or charges.", "The crystal comes out as a metal with its U, which suits insulators: a U favours moments, and an order of charges or orbitals that would open a gap can be missed."]}, "run_times": {"this_property": ["Our DFT code, r²SCAN+U single point, 57 runs (spin-polarised): from 21 s (15 atoms, 288 k-points) to 3.4 min (30 atoms, 144 k-points) on 16 vCPUs, summing to 99 min.", "phonopy, phonon spectrum and thermal properties from given force constants (15 atoms): 2 s on 4 vCPUs (AMD EPYC).", "phonopy, phonon density of states from given force constants (15 atoms): 2 s on 4 vCPUs (AMD EPYC).", "Together these used 26 vCPU-hours."]}}